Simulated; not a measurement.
{"formula": "Hf3Nb2B6", "space_group": "Cmmm", "property": "relaxed structure and formation energy", "method": {"name": "r²SCAN", "program": "dft", "known_error": "On alloys and other crystals with few anions or none in our tests, it missed measured formation enthalpies by 0.05 eV per atom and volumes by 1.5% on average. Its competing phases and elements may have used any of our builds. Put on one zero, their energies agreed within 0.13 meV per atom in nine of ten, but about one magnetic run in fifty ended in another state."}, "notes": ["A learned potential took the relaxation's first steps, and DFT finished it. No distortion of lower symmetry was looked for, except any that an order of spins or orbitals brings, so the crystal may be unstable against one.", "The values with spin–orbit coupling rest on a further run, with no atom moved. All the others leave it out.", "The hull is built from a list of measured and predicted phases of these elements, in the same method. Most of those were relaxed by a learned potential and then loosely by DFT, which in a few left the potential's cell as it was.", "In our tests the cohesive energies of 22 transition metals missed by 0.4 eV per atom on average, and a compound carries its elements' errors in proportion.", "The states at the Fermi level are averaged over about 0.1 eV.", "A label such as Hf1 counts that element's sites, in the structure's order.", "The formation energy is relative to hcp Hf, bcc Nb and α-rhombohedral B.", "Our list of phases has no other structure of this formula, so none was compared."], "values": {"formation_energy_eV_per_atom": -0.892, "energy_above_hull_meV_per_atom": 5, "cohesive_energy_eV_per_atom": 7.17, "band_gap_eV": 0.0, "states_at_fermi_level_per_eV_per_atom": 0.28, "unenhanced_sommerfeld_coefficient_mJ_per_K2_per_mol_of_atoms": 0.65, "density_g_per_cm3": 10.31, "volume_Å3_per_atom": 11.51, "magnetic_order": "none", "formation_energy_with_spin_orbit_eV_per_atom": -0.893, "band_gap_with_spin_orbit_eV": 0.0, "states_at_fermi_level_with_spin_orbit_per_eV_per_atom": 0.28, "dimensions_of_bonding": 3, "is_polar": false, "nearest_neighbours_Å": {"B–B": 1.83, "Nb–B": 2.45, "Hf–B": 2.47}, "neighbours": {"Hf1": "12 B (8 at 2.50 and 4 at 2.53 Å) and 8 Hf (4 at 3.13, 2 at 3.17 and 2 at 3.42 Å)", "Hf2": "7 B (2 at 2.47, 4 at 2.48 and 1 at 2.65 Å), 4 Nb at 3.00 Å and 6 Hf (2 at 3.13, 2 at 3.17 and 2 at 3.42 Å)", "Nb": "7 B (6 at 2.45 and 1 at 2.73 Å), 6 Nb (2 at 2.98, 2 at 3.17 and 2 at 3.42 Å) and 4 Hf at 3.00 Å", "B1": "2 B at 1.87 Å (115° apart), 6 Nb at 2.45 Å and 1 Hf at 2.65 Å", "B2": "2 B at 1.84 Å (118° apart), 6 Hf (4 at 2.48 and 2 at 2.53 Å) and 1 Nb at 2.73 Å", "B3": "3 B (1 at 1.83 and 2 at 1.84 Å) and 6 Hf (2 at 2.47 and 4 at 2.50 Å)"}, "lowest_mixture_of_other_formulas": [{"formula": "HfB2", "space_group": "P6/mmm", "share_of_atoms": 0.636, "formation_energy_eV_per_atom": -1.07, "structure_is_from": "the Materials Project"}, {"formula": "Nb3B2", "space_group": "P4/mbm", "share_of_atoms": 0.303, "formation_energy_eV_per_atom": -0.713, "structure_is_from": "the Materials Project"}, {"formula": "Hf", "share_of_atoms": 0.061}], "energy_above_that_mixture_meV_per_atom": 5}, "structure": {"cell": {"a": 3.166, "b": 23.405, "c": 3.417}, "sites": [["Hf", "2a", 0, 0, 0], ["Hf", "4i", 0, 0.3844, 0], ["Nb", "4j", 0, 0.1962, 0.5], ["B", "4i", 0, 0.2713, 0], ["B", "4j", 0, 0.0796, 0.5], ["B", "4j", 0, 0.4609, 0.5]], "relaxed_in": "r²SCAN", "before_relaxation": {"source": "a guess, made by putting other elements into another crystal's structure, and relaxing or resizing it with learned potentials", "space_group": "Cmmm", "cell": {"a": 3.172, "b": 23.402, "c": 3.409}, "sites": [["Hf", "2a", 0, 0, 0], ["Hf", "4i", 0, 0.3848, 0], ["Nb", "4j", 0, 0.1954, 0.5], ["B", "4i", 0, 0.2712, 0], ["B", "4j", 0, 0.0795, 0.5], ["B", "4j", 0, 0.4607, 0.5]]}}, "notes_on_the_results": {"notes": ["The relaxed crystal is itself among the listed phases, one built by analogy with a form of Ti₃Nb₂B₆.", "No lower state came from starting with parallel or opposed spins."]}, "run_times": {"relaxation_and_ground_state": ["The learned potential PET-MAD, first guess at the structure, which DFT may not use (11 atoms): 11 s on 4 vCPUs (AMD EPYC).", "r²SCAN single point, 4 runs (11 atoms): from 15 s (400 k-points, light settings) to 26 s (100 k-points, spin-polarised) on 4 vCPUs (Intel Xeon), summing to 75 s.", "r²SCAN single point, 9 runs: from 9 s (11 atoms, 400 k-points, spin-polarised, light settings) to 48 s (22 atoms, 200 k-points, spin-polarised, light settings) on 16 vCPUs (Intel Xeon), summing to 3.1 min.", "r²SCAN relaxation (11 atoms, 432 k-points, 5 steps): 23 s on 16 vCPUs (Intel Xeon).", "r²SCAN single point with band energies (11 atoms, 560 k-points, bands at 424 k-points): 20 s on 16 vCPUs (Intel Xeon).", "r²SCAN single point with density of states (11 atoms, 180 k-points, 1,440-point k-mesh for the density of states): 8 s on 16 vCPUs (Intel Xeon).", "r²SCAN+SOC single point with density of states (11 atoms, 180 k-points, 1,440-point k-mesh for the density of states): 46 s on 16 vCPUs (Intel Xeon).", "Together these used 82 vCPU-minutes."]}}